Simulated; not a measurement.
{"formula": "Zr2TiNiPd3As4", "space_group": "Pm", "property": "band gap", "method": {"name": "HSE06, without phonons or spin–orbit coupling", "program": "dft", "known_error": "In our tests HSE06 closed several narrow gaps, of up to 0.3 eV, and an optical one of 0.75 eV. A zero can also be false where the real crystal has a lower symmetry."}, "structure": {"cell": {"a": 6.607, "b": 3.852, "c": 7.448, "beta": 90.15}, "sites": [["Zr", "1a", 0, 0, 0], ["Zr", "1a", 0.4923, 0, 0.1446], ["Ti", "1b", 0.5629, 0.5, 0.5217], ["Ni", "1a", 0.4086, 0, 0.7703], ["Pd", "1a", 0.9015, 0, 0.3906], ["Pd", "1b", 0.1907, 0.5, 0.2644], ["Pd", "1b", 0.6607, 0.5, 0.888], ["As", "1a", 0.2949, 0, 0.4731], ["As", "1a", 0.7852, 0, 0.699], ["As", "1b", 0.2729, 0.5, 0.9179], ["As", "1b", 0.7806, 0.5, 0.2099]], "relaxed_in": "r²SCAN", "starting_structure": "a calculated one from the Open Quantum Materials Database"}, "values": {"band_gap_eV": 0.0}, "ground_state": {"method": "r²SCAN", "program": "dft", "energy_above_hull_meV_per_atom": 36, "band_gap_eV": 0.0, "magnetic_order": "none"}, "notes_on_the_results": {"notes": ["The valence and conduction bands overlap, by at least 0.35 eV."]}, "run_times": {"this_property": ["HSE06 single point with band energies (11 atoms, 105 k-points, bands at 16 k-points): 94 s on 16 vCPUs (Intel Xeon)."]}}